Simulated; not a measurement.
{"formula": "AsS2", "space_group": "P2_1", "property": "surface energy and band edges", "of": {"face": "(1 1 -1)", "terminations": ["S, with S at 0.22 Å and AsS at 0.58 Å beneath it as cut", "AsS, with 2 S at 0.84 Å beneath it as cut"]}, "method": {"name": "r²SCAN+rVV10 on a slab", "program": "our DFT code"}, "notes": ["The cut breaks 0.9 As–S (2.33 Å) and 0.9 S–S (2.05 Å) bonds per nm², for the two new faces together.", "The slab's two sides differ, so its energy and stress are their means, and any pair of numbers is in the order of the terminations.", "The slab is bare and stoichiometric. A learned potential (PET-OMat) chose its cut and starting positions, from which r²SCAN+rVV10 relaxed it, with its middle held.", "The remaining notes are on the crystal's structure and ground state.", "The gap in r²SCAN+rVV10 is typically 20 to 30% too narrow, by our tests."], "caution": "Some of these results are doubtful; see the notes after them.", "structure": {"cell": {"a": 7.154, "b": 10.007, "c": 7.923, "beta": 106.17}, "sites": [["As", "2a", 0.0354, 0, 0.3759], ["As", "2a", 0.1107, 0.5092, 0.1562], ["As", "2a", 0.2676, 0.2839, 0.9375], ["As", "2a", 0.4055, 0.2906, 0.4684], ["S", "2a", 0.051, 0.2848, 0.6595], ["S", "2a", 0.0532, 0.2877, 0.1117], ["S", "2a", 0.237, 0.9742, 0.6591], ["S", "2a", 0.2692, 0.0007, 0.2194], ["S", "2a", 0.3186, 0.5055, 0.9783], ["S", "2a", 0.3191, 0.5065, 0.4359], ["S", "2a", 0.3616, 0.7884, 0.6858], ["S", "2a", 0.3956, 0.8155, 0.2457]], "relaxed_in": "r²SCAN+rVV10", "starting_structure": "a calculated one from the Materials Project", "slab": {"atoms": 96, "thickness_A": 20.6, "surface_cell": {"a": 9.08, "b": 12.3, "gamma": 108.5}}}, "values": {"mean_surface_energy_J_per_m2": null, "ionisation_energy_eV": null, "electron_affinity_eV": null}, "ground_state": {"method": "r²SCAN+rVV10", "program": "our DFT code", "energy_above_hull_meV_per_atom": 19, "magnetic_order": "none"}, "notes_on_the_results": {"notes": ["More than 3.5 Å below the face, neighbouring atoms move 0.6 Å against each other as the slab relaxes, so it may no longer be a piece of this crystal. So its figures are unreliable, and none is given as a value.", "The remaining notes are on the crystal's structure and ground state.", "Only estimates put some other structures of this formula higher, so one may still be lower. They rest partly on a stored DFT result in ABINIT's r²SCAN, shifted by a fit to the scale of our DFT code's r²SCAN+rVV10, and partly on a structure that a learned potential relaxed, and DFT didn't."], "on_the_method": {"known_error": "None applies, since it gives no value."}}, "run_times": {"this_property": ["The learned potential PET-OMat, first guess at the structure, which DFT may not use (24 atoms): 12 s on 4 vCPUs (AMD EPYC).", "The learned potential PET-OMat, screening and relaxations of candidate slabs, 5 runs: from 68 s (at most 128 atoms, 1 face) to 4.5 min (at most 128 atoms, 14 faces) on 16 vCPUs, summing to 13 min.", "Our DFT code, r²SCAN+rVV10 single point, 20 runs: from 8 s (24 atoms, 3×3×3 k-mesh) to 8.2 min (96 atoms, 6 k-points, cell with vacuum) on 16 vCPUs, summing to 55 min.", "Our DFT code, r²SCAN+rVV10 single point (96 atoms, 30 k-points, cell with vacuum): 17 min on 32 vCPUs (Intel Xeon).", "Our DFT code, r²SCAN+rVV10 relaxation in a fixed cell, 8 runs (cell with vacuum): from 4.7 min (72 atoms, 4 k-points, 5 steps) to 20 min (96 atoms, 4 k-points, 12 steps) on 16 vCPUs, summing to 91 min.", "Our DFT code, r²SCAN+rVV10 single point with band energies, 5 runs: from 12 s (24 atoms, 36 k-points, bands at 1 k-point) to 32 min (144 atoms, 3 k-points, bands at 10 k-points, cell with vacuum) on 16 vCPUs (AMD EPYC), summing to 54 min.", "Our DFT code, r²SCAN+rVV10 single point with band energies (24 atoms, 12 k-points, bands at 1 k-point): 22 s on 4 vCPUs (AMD EPYC).", "Our DFT code, HSE06 single point, 2 runs: 4.7 min (24 atoms, 36 k-points) and 51 min (96 atoms, 2 k-points, cell with vacuum) on 32 vCPUs.", "Our DFT code, HSE06 single point, 2 runs (cell with vacuum): 11 min (72 atoms, 2 k-points) and 40 min (48 atoms, 4 k-points) on 16 vCPUs (AMD EPYC).", "Together these used 109 vCPU-hours.", "These runs were for 5 cuts of its faces together."]}}